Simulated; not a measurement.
{"molecule": "VO", "what": "How vanadium monoxide ionises, takes up an electron and breaks into ions, in the gas", "formula": "OV", "about": "Each species is calculated as one molecule in vacuum, in its lowest form found. Molecules are chosen to fill series, and some have never been made.", "series": ["The ions of MO, in the gas", "The ions of V(O)Hₙ, in the gas", "The ions of V(O)Meₙ, in the gas", "The ions of VOFₙ, in the gas", "The ions of VOClₙ, in the gas", "The ions of VOBrₙ, in the gas", "The ions of VO(NH2)ₙ, in the gas", "The ions of VO(OH)ₙ, in the gas", "The ions of VO(OMe)ₙ, in the gas", "The ions of VO(OiPr)ₙ, in the gas", "Ions by the loss of O from MO, in the gas", "Ions by the loss of O from V(O)Hₙ, in the gas", "Ions by the loss of O from V(O)Meₙ, in the gas", "Ions by the loss of O from VOFₙ, in the gas", "Ions by the loss of O from VOClₙ, in the gas", "Ions by the loss of O from VOBrₙ, in the gas", "Ions by the loss of O from VO(NH2)ₙ, in the gas", "Ions by the loss of O from VO(OH)ₙ, in the gas", "Ions by the loss of O from VO(OMe)ₙ, in the gas", "Ions by the loss of O from VO(OiPr)ₙ, in the gas"], "method": {"program": "PySCF 2.15.1, with density fitting. Our own code converges most of its orbitals, by direct minimisation, moves the atoms, and does some of its sums in a faster order.", "structures": "Relaxed in ωB97X-D3(BJ) and def2-TZVP (def2-SVP on C and H past 12 atoms), with core potentials beyond Kr, and with diffuse s and p functions for an anion. Differences of its forces gave the harmonic vibrations. Hirshfeld's charges and spins rest on spherical, spin-restricted Hartree–Fock atoms in their ground configurations, with fractional fillings.", "search": "A neutral's shapes, conformers and spins were searched with the learned potential OrbMol-v2, and then with DFT. Each ion was relaxed in its likely spins, first in def2-SVP, from the neutral's structure, from forms that the potential proposed and, with up to 8 atoms, from stretched and bent ones. It's the lowest form that any start reached, even if its bonds changed. Other isomers weren't searched for, and may lie lower.", "energies": "Differences of single points on those structures, with all electrons and scalar relativity (X2C), in x2c-TZVPPall with diffuse s, p and d functions (on H, x2c-TZVPall with a diffuse s). Each electronic state is the lowest found in ωB97X-D3(BJ), and the other methods start from it. Open shells are unrestricted, and so is a singlet where that was found to lower it. The main method is ωB97M-V, whose VV10 term is added after convergence, and B2GP-PLYP is a double hybrid. Each species has the spin that is lowest in ωB97M-V, unless all three other functionals put another lower. PBE0, and r²SCAN more so, tend to spread a hole or an extra electron too widely, which makes such ions too stable. An anion counts only if it holds its electron, in ωB97M-V and at its own structure, since the energy of one that doesn't depends on the basis.", "CCSD(T)": "On BHandHLYP's determinant of the same state, in x2c-QZVPPall with diffuse s to f functions (on H, x2c-TZVPPall with diffuse s and p). The empty orbitals are cut to the natural ones with fillings over about 10⁻⁴, and MP2 adds the rest. The valence is correlated, with the outer core of groups 1 to 12 and the filled d shell of groups 13 and 14. It isn't extrapolated to a complete basis.", "shared_terms": "Every method's value includes the same spin–orbit shift, from two-component X2C with Boettger's screening, in a split-valence basis, with 30% exact and 70% non-collinear Slater exchange, whose spin part is scaled where a transition metal's spin would otherwise change. In tests that scaling itself lowered a state by up to 0.14 eV (2% of an ionisation energy), and which states had it isn't recorded. The shift can also miss much of a degenerate level's lowering, which matters most in small radicals of heavy metals. Adiabatic values and thresholds are for 0 K, with the same unscaled zero-point energies. Vertical ones have none. An affinity is positive where the anion lies below the neutral."}, "checks_against_measurements": ["On 24 measured vertical ionisation energies of transition metals' compounds (d⁰ and d¹⁰ halides and oxides, metallocenes and two carbonyls), ωB97M-V is off by a mean of 0.22 eV (2.3%), which passes the limit of 5% that was set beforehand, as do its trends. It had no case like this one, so this counts as unchecked.", "On 23 measured adiabatic ionisation energies of transition metals' compounds (small oxides, carbonyls, Cp compounds and three monofluorides), ωB97M-V is off by a mean of 0.22 eV (2.9%), which passes the limit of 5% that was set beforehand, as do its trends. Its mean signed error is -1.8%, and its largest is 0.68 eV. Its differences between related molecules are 16% off, and 37 of the 38 that are clearly not zero have the right sign. The other methods' mean errors are PBE0-D3(BJ) 2.4% on 23, r²SCAN-D4 2.7% on 23, B2GP-PLYP-D3(BJ) 7.1% on 23, CCSD(T) 1.7% on 14.", "On 36 measured adiabatic electron affinities of transition metals' compounds (mostly oxides and carbonyls, with only two halides), ωB97M-V is off by a mean of 0.20 eV (9.8%), which passes the limit of 12% that was set beforehand, as do its trends. Its mean signed error is -5.6%, and its largest is 0.82 eV. Its differences between related molecules are 32% off, and 71 of the 72 that are clearly not zero have the right sign. The other methods' mean errors are PBE0-D3(BJ) 9.5% on 36, r²SCAN-D4 10.7% on 36, B2GP-PLYP-D3(BJ) 18.5% on 36, CCSD(T) 4.9% on 30.", "On 14 measured vertical detachment energies (two thirds of them of metal halides' closed-shell anions), ωB97M-V is off by a mean of 0.13 eV (2.7%), but that is too few to judge. It gave no value for 1 more. Its mean signed error is -2.0%, and its largest is 0.22 eV. Its differences between related molecules are 17% off, and 5 of the 5 that are clearly not zero have the right sign. The other methods' mean errors are PBE0-D3(BJ) 11.1% on 14, r²SCAN-D4 15.0% on 14, B2GP-PLYP-D3(BJ) 5.4% on 14, CCSD(T) 1.2% on 14.", "On 16 measured thresholds of dissociative ionisation (of halomethanes, three hydrides and three carbonyls), ωB97M-V is off by a mean of 0.25 eV (2.1%), which passes the limit of 3% that was set beforehand, as do its trends. It had no case like this one, so this counts as unchecked.", "Vertical affinities and the other thresholds have no check of their own."], "check_of_the_search": "120 of these molecules, of up to 25 atoms, were drawn at random and calculated again from other starts, with twice the search. Of 63 main-group ones, 59 kept their ionisation energies and adiabatic affinity within 0.05 eV (about 0.5% of an ionisation energy), and in 1 a value changed by over 0.2 eV or only one search found the ion. Of 57 with a transition metal, 54 kept their ionisation energies and adiabatic affinity within 0.05 eV (about 0.5% of an ionisation energy), and in none a value changed by over 0.2 eV or only one search found the ion.", "check_in_a_second_code": "Psi4 1.11 repeated ωB97M-V's single points for 56 small molecules drawn at random, from its own first guess and with no search for the electronic state. Of 99 adiabatic ionisation energies and affinities, 88 agree within 0.02 eV (about 0.2% of an ionisation energy, or 1% of an affinity), and 9 differ by over 0.1 eV. In 8 of those Psi4's total energies are the higher, as they would be if it stopped in a higher state. The median difference is 0.3 meV. ", "doubts": ["Some of these results are doubtful; see the notes after them."], "ionisation": {"vertical_ionisation_energy": {"eV": {"ωB97M-V": 7.25, "PBE0-D3(BJ)": 7.5, "r²SCAN-D4": 7.61, "B2GP-PLYP-D3(BJ)": 7.26, "CCSD(T)": 7.27}, "agreement": "They agree on its sign, and span 0.36 eV (5% of ωB97M-V's).", "of_which_eV": {"spin–orbit": 0.0}}, "adiabatic_ionisation_energy": {"eV": {"ωB97M-V": 7.2, "PBE0-D3(BJ)": 7.46, "r²SCAN-D4": 7.6, "B2GP-PLYP-D3(BJ)": 7.22, "CCSD(T)": 7.28}, "agreement": "They agree on its sign, and span 0.40 eV (6% of ωB97M-V's).", "of_which_eV": {"zero-point": 0.01, "spin–orbit": 0.0}}, "the_ion's_relaxation_from_the_neutral's_structure_in_ωB97M-V_eV": -0.06, "the_orbital_that_is_emptied_in_ωB97M-V": {"percent_on": {"V 4s": 78, "V 3d": 11, "beyond the free atoms' filled and partly filled shells": 6}, "rms_radius_Å": 1.8, "without_that_electron_it_is_a": "triplet"}}, "attachment": {"vertical_electron_affinity": {"eV": {"ωB97M-V": 1.12, "PBE0-D3(BJ)": 0.91, "r²SCAN-D4": 0.82, "B2GP-PLYP-D3(BJ)": 0.94, "CCSD(T)": 1.16}, "agreement": "They agree on its sign, and span 0.34 eV (30% of ωB97M-V's).", "of_which_eV": {"spin–orbit": 0.0}}, "adiabatic_electron_affinity": {"eV": {"ωB97M-V": 1.14, "PBE0-D3(BJ)": 0.93, "r²SCAN-D4": 0.85, "B2GP-PLYP-D3(BJ)": 0.96, "CCSD(T)": 1.2}, "agreement": "They agree on its sign, and span 0.35 eV (31% of ωB97M-V's).", "of_which_eV": {"zero-point": 0.0, "spin–orbit": 0.0}}, "anion's_vertical_detachment_energy": {"eV": {"ωB97M-V": 1.16, "PBE0-D3(BJ)": 0.94, "r²SCAN-D4": 0.85, "B2GP-PLYP-D3(BJ)": 0.97, "CCSD(T)": 1.2}, "agreement": "They agree on its sign, and span 0.35 eV (30% of ωB97M-V's).", "of_which_eV": {"spin–orbit": 0.0}}, "the_ion's_relaxation_from_the_neutral's_structure_in_ωB97M-V_eV": -0.02, "the_extra_electron's_orbital_in_the_relaxed_anion_in_ωB97M-V": {"percent_on": {"V 4s": 78, "beyond the free atoms' filled and partly filled shells": 16}, "rms_radius_Å": 2.4, "without_that_electron_it_is_a": "quartet"}}, "breaking": {"a_threshold_is": "The least energy that an electron has to bring, for two parts at rest in their lowest forms. An ion can appear later than that, since no barrier or rate of breaking is calculated, and attachment happens only at the molecule's resonances, which aren't calculated either. A negative threshold means that the step gives out energy. To break a bond into neutrals or an ion pair, an electron usually has to excite the molecule first, which can take several eV more than the energy given. Only the breaks that are listed were calculated, and another, such as one within a ligand or the loss of H2 or HX, may need less.", "breaks": [{"parts": [{"species": "V", "name": "vanadium atom", "spins": {"V": "quartet", "V⁺": "quintet", "V⁻": "quintet"}, "in_ωB97M-V_eV": {"adiabatic ionisation energy": 6.62, "adiabatic electron affinity": 0.45}}, {"species": "O", "name": "oxygen atom", "spins": {"O": "triplet", "O⁺": "quartet", "O⁻": "doublet"}, "in_ωB97M-V_eV": {"adiabatic ionisation energy": 13.79, "adiabatic electron affinity": 1.47}}], "thresholds": [{"bond dissociation energy at 0 K": "VO → V + O", "eV": {"ωB97M-V": 6.05, "PBE0-D3(BJ)": 6.59, "r²SCAN-D4": 7.12, "B2GP-PLYP-D3(BJ)": 6.44, "CCSD(T)": 6.49}, "agreement": "They agree on its sign, and span 1.07 eV (18% of ωB97M-V's).", "of_which_eV": {"zero-point": -0.07, "spin–orbit": -0.03}}, {"dissociative ionisation": "e⁻ + VO → V⁺ + O + 2 e⁻", "eV": {"ωB97M-V": 12.68, "PBE0-D3(BJ)": 12.96, "r²SCAN-D4": 13.5, "B2GP-PLYP-D3(BJ)": 13.12, "CCSD(T)": 13.35}, "agreement": "They agree on its sign, and span 0.82 eV (6% of ωB97M-V's).", "of_which_eV": {"zero-point": -0.07, "spin–orbit": 0.0}, "dissociation_energy_of_VO⁺_into_these_in_ωB97M-V_eV": 5.48}, {"dissociative ionisation": "e⁻ + VO → V + O⁺ + 2 e⁻", "eV": {"ωB97M-V": 19.84, "PBE0-D3(BJ)": 20.42, "r²SCAN-D4": 20.81, "B2GP-PLYP-D3(BJ)": 20.09, "CCSD(T)": 20.0}, "agreement": "They agree on its sign, and span 0.97 eV (5% of ωB97M-V's).", "of_which_eV": {"zero-point": -0.07, "spin–orbit": -0.03}, "dissociation_energy_of_VO⁺_into_these_in_ωB97M-V_eV": 12.64}, {"dissociative attachment": "e⁻ + VO → V⁻ + O", "eV": {"ωB97M-V": 5.6, "PBE0-D3(BJ)": 5.8, "r²SCAN-D4": 6.22, "B2GP-PLYP-D3(BJ)": 6.11, "CCSD(T)": 6.12}, "agreement": "They agree on its sign, and span 0.62 eV (11% of ωB97M-V's).", "of_which_eV": {"zero-point": -0.07, "spin–orbit": 0.0}, "dissociation_energy_of_VO⁻_into_these_in_ωB97M-V_eV": 6.74}, {"dissociative attachment": "e⁻ + VO → V + O⁻", "eV": {"ωB97M-V": 4.58, "PBE0-D3(BJ)": 5.23, "r²SCAN-D4": 5.64, "B2GP-PLYP-D3(BJ)": 5.06, "CCSD(T)": 5.1}, "agreement": "They agree on its sign, and span 1.06 eV (23% of ωB97M-V's).", "of_which_eV": {"zero-point": -0.07, "spin–orbit": -0.03}, "dissociation_energy_of_VO⁻_into_these_in_ωB97M-V_eV": 5.72}, {"ion pair": "e⁻ + VO → V⁺ + O⁻ + e⁻", "eV": {"ωB97M-V": 11.21, "PBE0-D3(BJ)": 11.59, "r²SCAN-D4": 12.01, "B2GP-PLYP-D3(BJ)": 11.74, "CCSD(T)": 11.96}, "agreement": "They agree on its sign, and span 0.80 eV (7% of ωB97M-V's).", "of_which_eV": {"zero-point": -0.07, "spin–orbit": 0.0}}]}], "notes": ["In ωB97M-V the lowest dissociative ionisation here is e⁻ + VO → V⁺ + O + 2 e⁻, at 12.68 eV. It's the lowest in the other methods too.", "In ωB97M-V the lowest dissociative attachment here is e⁻ + VO → V + O⁻, at 4.58 eV. It's the lowest in the other methods too."]}, "structures": [{"species": "VO", "spin": "quartet", "⟨S²⟩_in_ωB97M-V": 3.79, "spins_relaxed": ["doublet", "quartet"], "electronic_energies_of_other_low_spins_over_this_one_eV": {"doublet": {"ωB97M-V": 0.33, "PBE0-D3(BJ)": 0.69, "r²SCAN-D4": 0.92, "B2GP-PLYP-D3(BJ)": 0.45, "note": "This is a mixture of spins (⟨S²⟩ is 1.78 in ωB97M-V), so the pure doublet's gap may differ much."}}, "starts_relaxed": {"by the learned potential": 18, "by DFT": 6}, "in_ωB97X-D3(BJ)": {"parts": [{"part": "V", "count": 1, "Hirshfeld_charge_e": 0.38, "Hirshfeld_spin": 3.15}, {"part": "O", "count": 1, "distances_Å": {"V–O": 1.566}, "Hirshfeld_charge_e": -0.38, "Hirshfeld_spin": -0.15}], "zero_point_energy_eV": 0.068, "harmonic_wavenumbers_cm⁻¹": "1091", "atoms_Å": "V 0.000 0.000 0.000; O -1.561 0.055 -0.112"}}, {"species": "VO⁺", "spin": "triplet", "⟨S²⟩_in_ωB97M-V": 2.04, "spins_relaxed": ["singlet", "triplet"], "electronic_energies_of_other_low_spins_over_this_one_eV": {"singlet": {"ωB97M-V": 0.45, "PBE0-D3(BJ)": 0.37, "r²SCAN-D4": 0.17, "B2GP-PLYP-D3(BJ)": 0.26, "note": "This is a mixture of spins (⟨S²⟩ is 1.00 in ωB97M-V), so the pure singlet's gap may differ much. It's probably about twice as large."}}, "starts_relaxed": {"by DFT": 8}, "in_ωB97X-D3(BJ)": {"parts": [{"part": "V", "count": 1, "Hirshfeld_charge_e": 1.2, "Hirshfeld_spin": 2.2}, {"part": "O", "count": 1, "distances_Å": {"V–O": 1.521}, "Hirshfeld_charge_e": -0.2, "Hirshfeld_spin": -0.2}], "zero_point_energy_eV": 0.074, "harmonic_wavenumbers_cm⁻¹": "1198", "atoms_Å": "V 0.000 0.000 0.000; O -1.512 0.095 -0.137"}}, {"species": "VO⁻", "spin": "triplet", "⟨S²⟩_in_ωB97M-V": 2.08, "spins_relaxed": ["singlet", "triplet", "quintet"], "electronic_energies_of_other_low_spins_over_this_one_eV": {"singlet": {"ωB97M-V": 0.44, "PBE0-D3(BJ)": 0.38, "r²SCAN-D4": 0.22, "B2GP-PLYP-D3(BJ)": 0.32, "note": "This is a mixture of spins (⟨S²⟩ is 1.00 in ωB97M-V), so the pure singlet's gap may differ much. It's probably about twice as large."}}, "starts_relaxed": {"by DFT": 9}, "in_ωB97X-D3(BJ)": {"parts": [{"part": "V", "count": 1, "Hirshfeld_charge_e": -0.51, "Hirshfeld_spin": 2.12}, {"part": "O", "count": 1, "distances_Å": {"V–O": 1.595}, "Hirshfeld_charge_e": -0.49, "Hirshfeld_spin": -0.12}], "zero_point_energy_eV": 0.063, "harmonic_wavenumbers_cm⁻¹": "1020", "atoms_Å": "V 0.000 0.000 0.000; O -1.588 0.089 -0.124"}}], "notes_on_the_results": {"doubts": ["ωB97M-V is 0.75 eV from CCSD(T) for e⁻ + VO → V⁺ + O⁻ + e⁻ (and over 0.35 eV for 4 more thresholds), so the main value is unsure.", "CCSD(T) is unsure, since its triples move it by 1.03 eV for e⁻ + VO → V⁺ + O + 2 e⁻ (and over 0.6 eV for 5 more thresholds).", "In the reference determinant of CCSD(T), VO⁻ is a mixture of spins (⟨S²⟩ is 2.18, against 2.00 for a pure triplet), which makes CCSD(T) and B2GP-PLYP-D3(BJ) less sure.", "The methods disagree on the spin of V: the sextet is lower in PBE0-D3(BJ) and r²SCAN-D4, by up to 0.53 eV. The relaxed V is taken as the quartet in every method.", "In the reference determinant of B2GP-PLYP-D3(BJ), VO⁺ at the neutral's structure is a mixture of spins (⟨S²⟩ is 2.20, against 2.00 for a pure triplet), which makes B2GP-PLYP-D3(BJ) less sure.", "In the reference determinant of B2GP-PLYP-D3(BJ), VO⁻ at the neutral's structure is a mixture of spins (⟨S²⟩ is 2.27, against 2.00 for a pure triplet), which makes B2GP-PLYP-D3(BJ) less sure."]}, "run_times": ["search over shapes, conformers and spins, with the learned potential OrbMol-v2 (2 atoms): 11 s on 4 vCPUs (AMD EPYC).", "ωB97X-D3(BJ) relaxations of a neutral species, with its vibrations, and its single points in four functionals and with spin–orbit coupling, and its ions at that structure, its Hartree–Fock orbitals and its dipole in small fields, in PySCF, 3 runs (1 to 2 atoms): 36 to 175 s each on 4 vCPUs (AMD EPYC).", "CCSD(T) in a quadruple-zeta basis, in PySCF, 9 runs (1 to 2 atoms): 5 to 96 s each on 4 vCPUs (AMD EPYC, Intel Xeon).", "ωB97X-D3(BJ) relaxations of a cation, with its vibrations, and its single points in four functionals and with spin–orbit coupling, in PySCF, 3 runs (1 to 2 atoms): 7 to 114 s each on 4 vCPUs (AMD EPYC).", "ωB97X-D3(BJ) relaxations of an anion, with its vibrations, and its single points in four functionals and with spin–orbit coupling, in PySCF, 3 runs (1 to 2 atoms): 10 to 126 s each on 4 vCPUs (AMD EPYC)."]}